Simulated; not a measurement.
{"formula": "NaSH", "space_group": "P2_1/m", "property": "elastic stiffness", "method": {"name": "r²SCAN, from the stresses under strains of about 1% with the atoms relaxed, at 0 K", "program": "dft", "known_error": "In our tests of r²SCAN on semiconductors and insulators without moments, the bulk modulus was typically 6% from the measured one (167 crystals), and the shear modulus 4%, mostly too high (57)."}, "notes": ["The constants are the independent ones, in Voigt's notation, with x along a and y in the plane of a and b.", "The first three moduli are a polycrystal's, as Hill's means of Reuss's and Voigt's bounds, and they give the sound speeds and the Debye temperature. The hydrostatic bulk modulus is a single crystal's, in the limit of zero pressure. The minimum conductivity is Cahill's estimate of what vibrations alone would carry in the same solid fully disordered, at high temperature, and isn't the crystal's.", "An elastically stable crystal can still have unstable vibrations.", "The remaining notes are on the crystal's structure and ground state.", "The gap in r²SCAN is typically 20 to 30% too narrow, by our tests."], "structure": {"cell": {"a": 3.916, "b": 4.448, "c": 5.937, "beta": 99.85}, "sites": [["Na", "2e", 0.2374, 0.25, 0.2669], ["H", "2e", 0.5482, 0.25, 0.8965], ["S", "2e", 0.244, 0.25, 0.7513]], "relaxed_in": "r²SCAN", "starting_structure": "a calculated one from the Materials Project"}, "values": {"bulk_modulus_GPa": 22.9, "shear_modulus_GPa": 11.2, "young_modulus_GPa": 28.8, "poisson_ratio": 0.29, "elastically_stable": true, "elastic_constants_GPa": {"C11": 37.1, "C12": 17.8, "C13": 10.8, "C22": 37.7, "C23": 17.1, "C33": 40.7, "C44": 9.7, "C55": 12.8, "C66": 14.2, "C15": 2.5, "C25": -6.2, "C35": 1.1, "C46": 2.9}, "density_g_per_cm3": 1.83, "hydrostatic_bulk_modulus_GPa": 22.9, "bulk_modulus_bounds_GPa": [22.9, 23.0], "shear_modulus_bounds_GPa": [10.3, 12.0], "universal_anisotropy_index": 0.81, "bulk_over_shear_modulus": 2.05, "young_moduli_along_x_y_z_GPa": [26.2, 20.9, 31.6], "linear_compressibilities_along_x_y_z_per_TPa": [16.7, 12.0, 15.1], "longitudinal_sound_speed_km_per_s": 4.55, "transverse_sound_speed_km_per_s": 2.47, "mean_sound_speed_km_per_s": 2.76, "debye_temperature_K": 319, "minimum_lattice_thermal_conductivity_W_per_m_K": 0.8}, "measured": ["Measured on NaHS (R-3m): density 1.79 g/cm³ (given as specific gravity).", "Measured on NaHS (rhombohedral, R-3m): density 1.79 g/cm³."], "ground_state": {"method": "r²SCAN", "program": "dft", "energy_above_hull_meV_per_atom": 0, "magnetic_order": "none"}, "run_times": {"this_property": ["r²SCAN relaxation in a fixed cell for the elastic constants, 5 runs (6 atoms, 200 k-points): from 9 s (3 steps) to 19 s (5 steps) on 4 vCPUs (AMD EPYC), summing to 72 s.", "r²SCAN relaxation in a fixed cell for the elastic constants, 4 runs (6 atoms, 200 k-points): from 8 s to 10 s (both of those: 4 steps) on 16 vCPUs (AMD EPYC), summing to 37 s.", "Together these used 15 vCPU-minutes."]}}